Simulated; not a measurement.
{"formula": "Mg2Pd5Zn5", "space_group": "C2/m", "property": "orbital make-up of the electronic states", "method": {"name": "r²SCAN, with Löwdin's projections of the states", "program": "our DFT code", "known_error": "In our tests on 61 crystals, our DFT code and VASP agreed within 0.05 eV on a centre and 1 point on a share nine times in ten, but another choice of orbitals often changes a share by 10 to 60% of itself, and typically moves a centre by 0.1 eV, or by 0.3 for an early metal's d and 0.7 for a metal's p."}, "notes": ["Our DFT code projects the states on free atoms' orbitals, made orthogonal by Löwdin's method, and our own script averages over energy, so counts and shares are approximate.", "A shell's centre is the mean energy of the middle 80% of its filled states, over all its element's atoms, and its marks are the means around their 10% and 90% points. Its count includes its share of the bonds, so a formally empty shell has one too.", "In our tests against measurement (in arXiv:1505.05245 and arXiv:2007.11150), r²SCAN put the d states of Zn and Cd 1.6 to 3.2 eV too high.", "Energies are from the Fermi level, and states are counted down to −12 eV, or −17 for Zn 3d. A shell may have gaps between its marks, so its centre is a mean and needn't be a level. Weight in a distant band can pull a mark far out, and the centre too.", "Densities of states are of both spins, and are converged to about 5%, except beside narrow peaks and in dips. Those at the Fermi level are averaged over about 0.1 eV, so beside a steep edge they take in its tail."], "caution": "Some of these results are doubtful; see the notes after them.", "values": {"filled_shells": {"Pd 4d": {"electrons_per_atom": 9.6, "centre_eV": -3.19, "lower_mark_eV": -5.0, "upper_mark_eV": -1.8}, "Zn 3d": {"electrons_per_atom": 10.0, "centre_eV": -7.42, "lower_mark_eV": -7.7, "upper_mark_eV": -6.8}}, "states_at_the_fermi_level_per_eV_per_atom": 0.27, "mean_states_per_eV_per_atom_in_ranges_from_the_fermi_level": {"−1.5 to 0 eV": 0.33, "−0.3 to 0 eV": 0.28, "0 to 0.3 eV": 0.26, "0 to 1.5 eV": 0.27}, "shares_at_the_fermi_level_percent": {"Pd 4d": 22, "Zn 3d": 1, "the rest": 77}, "states_at_the_fermi_level_per_eV_per_atom_of_its_element": {"Pd 4d": 0.15, "Zn 3d": 0.007}}, "structure": {"cell": {"a": 12.786, "b": 3.337, "c": 9.209, "beta": 115.57}, "sites": [["Mg", "4i", 0.3379, 0, 0.9917], ["Pd", "2a", 0, 0, 0], ["Pd", "4i", 0.0973, 0, 0.7551], ["Pd", "4i", 0.1513, 0, 0.4797], ["Zn", "2d", 0, 0.5, 0.5], ["Zn", "4i", 0.2531, 0, 0.2827], ["Zn", "4i", 0.4316, 0, 0.7551]], "relaxed_in": "r²SCAN", "starting_structure": "a calculated one from the Alexandria database"}, "ground_state": {"method": "r²SCAN", "program": "our DFT code", "energy_above_hull_meV_per_atom": 73, "magnetic_order": "none"}, "notes_on_the_results": {"notes": ["Within 1.5 eV of the Fermi level the density of states, per eV and atom and averaged over about 0.1 eV, is highest (0.40) at the lower end of that range. Within 1.5 eV of the Fermi level it is lowest (0.24) at +0.85 eV.", "The rest of the states lies in shells that aren't named, such as most elements' outer s, or in no orbital, as between the atoms. At the Fermi level it is so large that the named shells are a poor description. Most metals' empty p shells aren't projected on, so their neighbours' counts and shares take in part of that weight."]}, "run_times": {"this_property": ["Our DFT code, r²SCAN single point with density of states (12 atoms, 11×11×11 k-mesh, 21×21×21 k-mesh for the density of states): 2.4 min on 16 vCPUs (AMD EPYC)."]}}